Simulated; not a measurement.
{"material": "amorphous Zr₀.₆Zn₀.₄O₁.₆ on Si", "family": "amorphous insulators on silicon, germanium and other cubic channels", "design": {"channel": "Si", "host": "Zr", "guest": "Zn", "share": 0.4, "nitrogen": 0}, "what": "one periodic stack of amorphous Zr₀.₆Zn₀.₄O₁.₆ and Si(001), with two interfaces", "formula": "Zn18Zr27O88Si88", "method": "A stack is periodic, with two abrupt interfaces on Si(001), and has no native oxide, interlayer, hydrogen or fixed charge. The insulator has just enough extra anions to take the electrons of the faces' cut bonds. The insulator was melted and quenched between the faces by the learned potential PET-MAD, with every mass set to 25 u, under restraints that keep the channel whole, its back bonds free of anions, the anions apart and the film unpolarised. Then r²SCAN relaxed it for up to about eight steps at one k-point, with the channel's inner planes held, and lined up the two sides by the potentials at their atoms. The insulator's edges are medians over 6 cells of the glass alone, which PET-MAD quenched and r²SCAN relaxed. They are from PBE0 with 1/ε∞ of exact exchange, in one snapshot of PET-MAD's zero-point and 300 K vibrations. The channel's edges are HSE06's at r²SCAN's lattice, with the valence edge raised as spin–orbit coupling raises r²SCAN's. The code is our DFT code, but for the channel's lattice and spin–orbit shift and the glass's ε∞, which are VASP's.", "check_against_measurements": {"summary": "This method failed its check, against internal photoemission from one group on 12 channels and photoemission from seven groups on silicon. Between channels, a change in the insulator's conduction edge over the channel's valence edge was 0.68 eV off (root mean square), where 0.5 was allowed and predicting no change gives 0.70. A change of insulator was 0.69 eV off for electrons, against 0.64, and 0.87 for holes, against 0.92. Without silica, both were about twice as far off as predicting no change. Against internal photoemission, the conduction edges of insulators other than silica lay 0.5 eV too low on silicon, on average, and 0.5 eV too high on germanium. Barriers for holes were 0.7 eV too high on average, and Al₂O₃'s and HfO₂'s on silicon 0.9 to 2.3 eV too high. Nine of the alloy channels weren't compared, SiGe among them. The channel's gap, which the barrier for electrons subtracts, is unchecked, as are the density, the permittivity and the bonds.", "properties": {}}, "caveats": ["The potential feels no long-range field, and it sets where the ions near the interface end up, and so the interface's dipole. Melting eight pairs again in r²SCAN moved their mean barriers by up to 0.7 eV, and the standard errors leave that out.", "A stack has a gap if r²SCAN gives it over 0.3 eV at its one k-point. The others are averaged in, and the mean is unsound if they are the majority.", "By our own rule, a cell is partly crystallised if its cations' strongest Bragg peak is over half a perfect crystal's. Glassy ones have 0.15 to 0.4 of it, and some lie between.", "The hybrid's gaps of these glasses can miss those of real films by about 2 eV either way. Silica's is 9.9 eV against a measured 8.9 (Afanas'ev and Stesmans, 2000)."], "why_null": "On silicon, melts by this potential put the conduction edges of Al₂O₃, AlN and ZrO₂ 0.9 to 1.7 eV below those from internal photoemission, so such melts' barriers are left null where the cations are mostly Al or mostly Zr.", "against_photoemission": "This very pair wasn't compared. In the check's ZrO₂ on Si, the insulator's conduction edge over the channel's valence edge is 0.57 eV below the median of 3 series of measurements (whose values span 1.0 eV), and the barrier for holes is 0.30 eV above the median of 3 series of measurements (whose values span 0.6 eV). This design may miss by another amount.", "this_stack": {"electron_barrier_ev": null, "hole_barrier_ev": null, "r2scan_gap_at_one_k_point_ev": 1.275}, "mean_of_all_stacks": {"electron_barrier_ev": null, "hole_barrier_ev": null, "percent_with_a_gap": 100.0}, "partly_crystallised": false, "strongest_bragg_peak_of_the_cations": 0.221, "mean_atom_of_the_channel_faces": {"bonds_to_insulator_anions": 2.0, "bonds_to_insulator_cations": 0.0, "bonds_along_the_face": 0.0, "share_with_under_four_bonds": 0.0}, "largest_force_left_ev_angstrom": 0.097, "quench_ps": 15.0, "structure_from_learned_potential": {"lattice_angstrom": [[10.88, 0.0, 0.0], [0.0, 10.88, 0.0], [0.0, 0.0, 30.304]], "sites_fractional": [["Si", 0.9839, 0.9947, 0.4535], ["Si", 0.2758, 0.2882, 0.4521], ["Si", 0.9777, 0.4924, 0.4438], ["Si", 0.2723, 0.7756, 0.4508], ["Si", 0.4803, 0.9866, 0.4505], ["Si", 0.7835, 0.275, 0.4548], ["Si", 0.4873, 0.4928, 0.4466], ["Si", 0.7786, 0.7816, 0.4509], ["Si", 0.1267, 0.3799, 0.4045], ["Si", 0.3746, 0.1336, 0.4076], ["Si", 0.124, 0.8812, 0.4083], ["Si", 0.3738, 0.6305, 0.4031], ["Si", 0.6319, 0.3745, 0.4079], ["Si", 0.8792, 0.1318, 0.4063], ["Si", 0.6278, 0.8814, 0.4065], ["Si", 0.8699, 0.6344, 0.4024], ["Si", 0.0042, 0.2513, 0.3597], ["Si", 0.2499, 0.0049, 0.3615], ["Si", 0.0046, 0.7542, 0.36], ["Si", 0.2501, 0.5038, 0.3588], ["Si", 0.5041, 0.2517, 0.3611], ["Si", 0.7519, 0.0055, 0.3606], ["Si", 0.5047, 0.7537, 0.3599], ["Si", 0.7476, 0.5019, 0.3596], ["Si", 0.125, 0.125, 0.3141], ["Si", 0.375, 0.375, 0.3141], ["Si", 0.125, 0.625, 0.3141], ["Si", 0.375, 0.875, 0.3141], ["Si", 0.625, 0.125, 0.3141], ["Si", 0.875, 0.375, 0.3141], ["Si", 0.625, 0.625, 0.3141], ["Si", 0.875, 0.875, 0.3141], ["Si", 0.0, 0.0, 0.2693], ["Si", 0.25, 0.25, 0.2693], ["Si", 0.0, 0.5, 0.2693], ["Si", 0.25, 0.75, 0.2693], ["Si", 0.5, 0.0, 0.2693], ["Si", 0.75, 0.25, 0.2693], ["Si", 0.5, 0.5, 0.2693], ["Si", 0.75, 0.75, 0.2693], ["Si", 0.125, 0.375, 0.2244], ["Si", 0.375, 0.125, 0.2244], ["Si", 0.125, 0.875, 0.2244], ["Si", 0.375, 0.625, 0.2244], ["Si", 0.625, 0.375, 0.2244], ["Si", 0.875, 0.125, 0.2244], ["Si", 0.625, 0.875, 0.2244], ["Si", 0.875, 0.625, 0.2244], ["Si", 0.0, 0.25, 0.1795], ["Si", 0.25, 0.0, 0.1795], ["Si", 0.0, 0.75, 0.1795], ["Si", 0.25, 0.5, 0.1795], ["Si", 0.5, 0.25, 0.1795], ["Si", 0.75, 0.0, 0.1795], ["Si", 0.5, 0.75, 0.1795], ["Si", 0.75, 0.5, 0.1795], ["Si", 0.125, 0.125, 0.1346], ["Si", 0.375, 0.375, 0.1346], ["Si", 0.125, 0.625, 0.1346], ["Si", 0.375, 0.875, 0.1346], ["Si", 0.625, 0.125, 0.1346], ["Si", 0.875, 0.375, 0.1346], ["Si", 0.625, 0.625, 0.1346], ["Si", 0.875, 0.875, 0.1346], ["Si", 0.0063, 0.9957, 0.0894], ["Si", 0.2564, 0.2461, 0.087], ["Si", 0.0044, 0.4966, 0.0894], ["Si", 0.253, 0.7485, 0.0896], ["Si", 0.506, 0.9973, 0.0879], ["Si", 0.7502, 0.2483, 0.0908], ["Si", 0.502, 0.4974, 0.088], ["Si", 0.7535, 0.7458, 0.0882], ["Si", 0.1319, 0.3745, 0.0428], ["Si", 0.3899, 0.1266, 0.0404], ["Si", 0.1333, 0.8743, 0.043], ["Si", 0.3786, 0.6259, 0.0437], ["Si", 0.6293, 0.3702, 0.0437], ["Si", 0.8789, 0.1229, 0.0479], ["Si", 0.6302, 0.867, 0.0416], ["Si", 0.8827, 0.6225, 0.0437], ["Si", 0.98, 0.2672, 0.0029], ["Si", 0.2842, 0.9779, 0.9992], ["Si", 0.0272, 0.7289, 0.9987], ["Si", 0.235, 0.5231, 0.9986], ["Si", 0.5438, 0.2248, 0.9923], ["Si", 0.7479, 0.0104, 0.001], ["Si", 0.4835, 0.7638, 0.9957], ["Si", 0.7755, 0.475, 0.0012], ["O", 0.2369, 0.0435, 0.9539], ["O", 0.4505, 0.3685, 0.7496], ["O", 0.0808, 0.1628, 0.585], ["O", 0.8154, 0.979, 0.9533], ["O", 0.7572, 0.2193, 0.5045], ["O", 0.8754, 0.8932, 0.4652], ["O", 0.3639, 0.2204, 0.6743], ["Zn", 0.9821, 0.0364, 0.651], ["Zr", 0.8895, 0.8582, 0.9013], ["O", 0.1835, 0.7041, 0.5918], ["Zr", 0.6079, 0.3045, 0.8812], ["O", 0.229, 0.8259, 0.8158], ["Zn", 0.7005, 0.0618, 0.5205], ["O", 0.226, 0.3421, 0.6092], ["O", 0.0764, 0.1927, 0.6691], ["O", 0.5502, 0.3432, 0.5362], ["Zn", 0.3728, 0.8874, 0.6446], ["O", 0.041, 0.5739, 0.4817], ["O", 0.9768, 0.7844, 0.953], ["Zr", 0.7777, 0.2552, 0.6655], ["Zr", 0.3913, 0.7274, 0.8192], ["Zn", 0.089, 0.8629, 0.7266], ["Zr", 0.0826, 0.5779, 0.5452], ["Zr", 0.0337, 0.3456, 0.6186], ["O", 0.6076, 0.5317, 0.6907], ["O", 0.7068, 0.7877, 0.7682], ["O", 0.7687, 0.2051, 0.8842], ["Zr", 0.84, 0.4355, 0.818], ["O", 0.2623, 0.9817, 0.5677], ["O", 0.879, 0.6593, 0.6784], ["O", 0.3762, 0.8819, 0.4614], ["O", 0.6549, 0.9483, 0.6979], ["O", 0.4448, 0.0884, 0.7598], ["O", 0.5289, 0.0357, 0.4988], ["Zn", 0.8658, 0.1349, 0.9275], ["Zr", 0.696, 0.3827, 0.571], ["Zn", 0.6812, 0.8125, 0.8345], ["Zr", 0.1035, 0.6705, 0.8183], ["Zn", 0.0797, 0.9903, 0.5588], ["O", 0.1287, 0.6236, 0.9858], ["O", 0.02, 0.8107, 0.8547], ["O", 0.471, 0.7627, 0.5531], ["O", 0.1791, 0.3133, 0.8935], ["O", 0.1563, 0.7398, 0.687], ["O", 0.5009, 0.2089, 0.8395], ["Zr", 0.4919, 0.3804, 0.6759], ["Zr", 0.269, 0.4237, 0.7563], ["O", 0.4339, 0.4462, 0.6134], ["Zn", 0.0969, 0.3507, 0.8366], ["O", 0.2333, 0.0746, 0.8517], ["O", 0.4935, 0.4621, 0.8865], ["O", 0.7301, 0.7278, 0.497], ["O", 0.3249, 0.5083, 0.6924], ["Zr", 0.5504, 0.9098, 0.7517], ["Zr", 0.6523, 0.7392, 0.5561], ["Zn", 0.4008, 0.0609, 0.8307], ["O", 0.6907, 0.7727, 0.6232], ["O", 0.236, 0.2608, 0.5034], ["O", 0.1654, 0.9976, 0.7565], ["O", 0.4978, 0.9817, 0.6156], ["Zr", 0.8123, 0.1112, 0.8234], ["O", 0.7237, 0.4628, 0.8678], ["O", 0.2787, 0.5202, 0.5516], ["O", 0.2057, 0.2418, 0.7481], ["Zr", 0.3277, 0.7033, 0.7113], ["O", 0.0108, 0.7317, 0.7668], ["Zr", 0.1495, 0.1388, 0.9094], ["O", 0.391, 0.1852, 0.5764], ["O", 0.6913, 0.5607, 0.582], ["O", 0.3896, 0.8914, 0.7143], ["Zr", 0.6307, 0.607, 0.9054], ["O", 0.701, 0.9309, 0.5601], ["Zn", 0.3935, 0.6291, 0.5197], ["O", 0.5506, 0.6887, 0.8498], ["Zr", 0.2943, 0.0878, 0.7192], ["Zr", 0.2794, 0.5501, 0.6238], ["Zn", 0.9391, 0.5319, 0.717], ["O", 0.5325, 0.7057, 0.95], ["O", 0.2727, 0.6255, 0.8623], ["O", 0.383, 0.3914, 0.4656], ["O", 0.8838, 0.3863, 0.4646], ["O", 0.8763, 0.368, 0.987], ["O", 0.77, 0.9554, 0.8574], ["Zr", 0.3763, 0.3521, 0.552], ["Zr", 0.3111, 0.4607, 0.8875], ["O", 0.7133, 0.5233, 0.9567], ["Zr", 0.5689, 0.2309, 0.7701], ["O", 0.242, 0.0053, 0.661], ["O", 0.8505, 0.3133, 0.602], ["O", 0.6465, 0.1155, 0.9878], ["O", 0.0115, 0.9047, 0.6088], ["Zn", 0.7149, 0.6126, 0.6492], ["O", 0.9432, 0.0196, 0.7916], ["O", 0.7984, 0.5289, 0.7647], ["O", 0.8027, 0.0875, 0.6389], ["O", 0.9472, 0.6657, 0.5756], ["O", 0.7705, 0.725, 0.8892], ["O", 0.0331, 0.3999, 0.5511], ["O", 0.53, 0.569, 0.4894], ["O", 0.0053, 0.5174, 0.8371], ["O", 0.0308, 0.0593, 0.4999], ["Zn", 0.29, 0.8129, 0.5588], ["O", 0.8582, 0.1807, 0.7234], ["O", 0.2404, 0.7248, 0.5009], ["O", 0.0877, 0.5258, 0.6299], ["O", 0.9583, 0.279, 0.8054], ["O", 0.3813, 0.8707, 0.984], ["O", 0.5305, 0.2658, 0.9409], ["O", 0.4821, 0.7112, 0.7577], ["Zn", 0.6433, 0.6153, 0.7467], ["O", 0.4749, 0.9023, 0.8169], ["Zr", 0.0215, 0.2655, 0.7309], ["Zn", 0.4391, 0.0231, 0.5545], ["Zn", 0.858, 0.7685, 0.7338], ["Zr", 0.0189, 0.7313, 0.6318], ["O", 0.2619, 0.6194, 0.7724], ["O", 0.7126, 0.2891, 0.8071], ["Zn", 0.8124, 0.011, 0.7305], ["Zr", 0.6722, 0.9525, 0.6302], ["O", 0.6245, 0.2593, 0.7071], ["O", 0.3796, 0.7069, 0.647], ["O", 0.6786, 0.059, 0.7783], ["O", 0.0015, 0.048, 0.8821], ["O", 0.0135, 0.1963, 0.9562], ["O", 0.6294, 0.3243, 0.6287], ["O", 0.2931, 0.4757, 0.9529], ["Zn", 0.0696, 0.2347, 0.5253], ["Zr", 0.1012, 0.9659, 0.8218], ["O", 0.9341, 0.9114, 0.6985], ["Zr", 0.2533, 0.1526, 0.6188], ["O", 0.2647, 0.4037, 0.8213], ["O", 0.9232, 0.3744, 0.6808], ["O", 0.0777, 0.4438, 0.7427]]}, "structure_after_r2scan": {"lattice_angstrom": [[10.88, 0.0, 0.0], [0.0, 10.88, 0.0], [0.0, 0.0, 30.304]], "sites_fractional": [["Si", 0.9795, 0.9914, 0.4525], ["Si", 0.2721, 0.2859, 0.4511], ["Si", 0.9732, 0.489, 0.4431], ["Si", 0.2689, 0.7739, 0.4497], ["Si", 0.4754, 0.985, 0.4499], ["Si", 0.7791, 0.2721, 0.4542], ["Si", 0.4851, 0.4906, 0.4479], ["Si", 0.7746, 0.7797, 0.4499], ["Si", 0.1241, 0.3792, 0.4044], ["Si", 0.3719, 0.1327, 0.4071], ["Si", 0.121, 0.8791, 0.4078], ["Si", 0.3731, 0.6284, 0.4037], ["Si", 0.629, 0.3739, 0.4085], ["Si", 0.8765, 0.1303, 0.406], ["Si", 0.6248, 0.8809, 0.4064], ["Si", 0.8671, 0.6326, 0.4021], ["Si", 0.0026, 0.25, 0.3594], ["Si", 0.2483, 0.0029, 0.3611], ["Si", 0.0022, 0.7521, 0.3596], ["Si", 0.2495, 0.5026, 0.3587], ["Si", 0.5028, 0.2511, 0.3609], ["Si", 0.7503, 0.0037, 0.3602], ["Si", 0.5029, 0.7521, 0.3598], ["Si", 0.7456, 0.4999, 0.3594], ["Si", 0.125, 0.125, 0.3141], ["Si", 0.375, 0.375, 0.3141], ["Si", 0.125, 0.625, 0.3141], ["Si", 0.375, 0.875, 0.3141], ["Si", 0.625, 0.125, 0.3141], ["Si", 0.875, 0.375, 0.3141], ["Si", 0.625, 0.625, 0.3141], ["Si", 0.875, 0.875, 0.3141], ["Si", 0.0, 0.0, 0.2693], ["Si", 0.25, 0.25, 0.2693], ["Si", 0.0, 0.5, 0.2693], ["Si", 0.25, 0.75, 0.2693], ["Si", 0.5, 0.0, 0.2693], ["Si", 0.75, 0.25, 0.2693], ["Si", 0.5, 0.5, 0.2693], ["Si", 0.75, 0.75, 0.2693], ["Si", 0.125, 0.375, 0.2244], ["Si", 0.375, 0.125, 0.2244], ["Si", 0.125, 0.875, 0.2244], ["Si", 0.375, 0.625, 0.2244], ["Si", 0.625, 0.375, 0.2244], ["Si", 0.875, 0.125, 0.2244], ["Si", 0.625, 0.875, 0.2244], ["Si", 0.875, 0.625, 0.2244], ["Si", 0.0, 0.25, 0.1795], ["Si", 0.25, 0.0, 0.1795], ["Si", 0.0, 0.75, 0.1795], ["Si", 0.25, 0.5, 0.1795], ["Si", 0.5, 0.25, 0.1795], ["Si", 0.75, 0.0, 0.1795], ["Si", 0.5, 0.75, 0.1795], ["Si", 0.75, 0.5, 0.1795], ["Si", 0.125, 0.125, 0.1346], ["Si", 0.375, 0.375, 0.1346], ["Si", 0.125, 0.625, 0.1346], ["Si", 0.375, 0.875, 0.1346], ["Si", 0.625, 0.125, 0.1346], ["Si", 0.875, 0.375, 0.1346], ["Si", 0.625, 0.625, 0.1346], ["Si", 0.875, 0.875, 0.1346], ["Si", 0.0052, 0.9961, 0.0895], ["Si", 0.2545, 0.2467, 0.0872], ["Si", 0.0022, 0.4972, 0.0892], ["Si", 0.2514, 0.7488, 0.0894], ["Si", 0.5048, 0.9974, 0.0881], ["Si", 0.7493, 0.248, 0.0907], ["Si", 0.5004, 0.4977, 0.0882], ["Si", 0.7521, 0.7459, 0.0884], ["Si", 0.1273, 0.372, 0.0425], ["Si", 0.3861, 0.1257, 0.0407], ["Si", 0.1291, 0.8738, 0.0427], ["Si", 0.3746, 0.6232, 0.0434], ["Si", 0.6258, 0.3693, 0.0438], ["Si", 0.8759, 0.1203, 0.0477], ["Si", 0.6261, 0.8647, 0.0418], ["Si", 0.878, 0.6216, 0.0432], ["Si", 0.9741, 0.2652, 0.0029], ["Si", 0.2808, 0.9765, 1.0], ["Si", 0.0226, 0.7277, 0.999], ["Si", 0.2286, 0.5214, 0.999], ["Si", 0.5398, 0.2224, 0.9939], ["Si", 0.7425, 0.008, 0.0017], ["Si", 0.4778, 0.7623, 0.9963], ["Si", 0.771, 0.4728, 0.0013], ["O", 0.2308, 0.0413, 0.9546], ["O", 0.4388, 0.3597, 0.7487], ["O", 0.0725, 0.1556, 0.5841], ["O", 0.8066, 0.973, 0.9536], ["O", 0.7506, 0.2163, 0.5041], ["O", 0.8722, 0.8896, 0.4652], ["O", 0.3515, 0.2115, 0.6736], ["Zn", 0.9686, 0.0272, 0.6503], ["Zr", 0.8791, 0.8511, 0.9015], ["O", 0.1732, 0.6954, 0.5913], ["Zr", 0.5952, 0.2967, 0.8815], ["O", 0.2156, 0.8161, 0.8142], ["Zn", 0.6945, 0.0562, 0.519], ["O", 0.2154, 0.3336, 0.6093], ["O", 0.0623, 0.1821, 0.6685], ["O", 0.5415, 0.3339, 0.5358], ["Zn", 0.3605, 0.8779, 0.6434], ["O", 0.0348, 0.5704, 0.4817], ["O", 0.9695, 0.7804, 0.9527], ["Zr", 0.7658, 0.2474, 0.6646], ["Zr", 0.3783, 0.7179, 0.8188], ["Zn", 0.0729, 0.8538, 0.7261], ["Zr", 0.0737, 0.5689, 0.5446], ["Zr", 0.0237, 0.3363, 0.6181], ["O", 0.5963, 0.5222, 0.6894], ["O", 0.6927, 0.7788, 0.7676], ["O", 0.7586, 0.1984, 0.8836], ["Zr", 0.8259, 0.4275, 0.8175], ["O", 0.2529, 0.9736, 0.5677], ["O", 0.8675, 0.6501, 0.6772], ["O", 0.3719, 0.8802, 0.4615], ["O", 0.6399, 0.9359, 0.6966], ["O", 0.4304, 0.0788, 0.7593], ["O", 0.5221, 0.0331, 0.4986], ["Zn", 0.8558, 0.1297, 0.9277], ["Zr", 0.6902, 0.3733, 0.5687], ["Zn", 0.6684, 0.8032, 0.8345], ["Zr", 0.0899, 0.6602, 0.8174], ["Zn", 0.0693, 0.9834, 0.5583], ["O", 0.1247, 0.6236, 0.9856], ["O", 0.0059, 0.801, 0.8532], ["O", 0.4613, 0.7558, 0.5532], ["O", 0.1678, 0.3041, 0.8927], ["O", 0.1431, 0.7332, 0.6863], ["O", 0.4905, 0.1987, 0.8394], ["Zr", 0.481, 0.3708, 0.6744], ["Zr", 0.2566, 0.4137, 0.7556], ["O", 0.4223, 0.4367, 0.6128], ["Zn", 0.0843, 0.3421, 0.8362], ["O", 0.2212, 0.0636, 0.8516], ["O", 0.4798, 0.4535, 0.8862], ["O", 0.7263, 0.7237, 0.4959], ["O", 0.3119, 0.4991, 0.6918], ["Zr", 0.5363, 0.8995, 0.7508], ["Zr", 0.6428, 0.7294, 0.5539], ["Zn", 0.3895, 0.052, 0.8303], ["O", 0.6804, 0.7634, 0.6212], ["O", 0.2305, 0.2553, 0.5022], ["O", 0.151, 0.9879, 0.7557], ["O", 0.4857, 0.9733, 0.6149], ["Zr", 0.7974, 0.1025, 0.8231], ["O", 0.7096, 0.4543, 0.8672], ["O", 0.2697, 0.5125, 0.5511], ["O", 0.192, 0.2322, 0.7469], ["Zr", 0.3132, 0.6939, 0.7106], ["O", 0.9967, 0.7186, 0.7653], ["Zr", 0.1385, 0.1299, 0.9098], ["O", 0.3807, 0.1778, 0.5754], ["O", 0.6843, 0.5509, 0.5806], ["O", 0.3764, 0.8817, 0.7133], ["Zr", 0.6189, 0.5999, 0.9061], ["O", 0.6907, 0.9241, 0.559], ["Zn", 0.3829, 0.6233, 0.5187], ["O", 0.5379, 0.6802, 0.8494], ["Zr", 0.2804, 0.0783, 0.7183], ["Zr", 0.2684, 0.5401, 0.6232], ["Zn", 0.9282, 0.5245, 0.7165], ["O", 0.5247, 0.7022, 0.9503], ["O", 0.2592, 0.6168, 0.8615], ["O", 0.3788, 0.3889, 0.4661], ["O", 0.88, 0.383, 0.4645], ["O", 0.872, 0.3666, 0.9865], ["O", 0.7563, 0.947, 0.8568], ["Zr", 0.3675, 0.3438, 0.5502], ["Zr", 0.2976, 0.4529, 0.8876], ["O", 0.7055, 0.5178, 0.9565], ["Zr", 0.5558, 0.2214, 0.7689], ["O", 0.2307, 0.9972, 0.66], ["O", 0.8416, 0.3027, 0.6014], ["O", 0.644, 0.1149, 0.9879], ["O", 0.0001, 0.8962, 0.6082], ["Zn", 0.703, 0.6027, 0.6471], ["O", 0.9305, 0.0128, 0.7921], ["O", 0.7855, 0.5216, 0.764], ["O", 0.7894, 0.0784, 0.6389], ["O", 0.9373, 0.6556, 0.5751], ["O", 0.7584, 0.7181, 0.8895], ["O", 0.0256, 0.3911, 0.5508], ["O", 0.5262, 0.5636, 0.492], ["O", 0.992, 0.5082, 0.8365], ["O", 0.0252, 0.0539, 0.4996], ["Zn", 0.2798, 0.8048, 0.5583], ["O", 0.8441, 0.1728, 0.7229], ["O", 0.2344, 0.7215, 0.4996], ["O", 0.0773, 0.5173, 0.6294], ["O", 0.9447, 0.2714, 0.805], ["O", 0.3778, 0.8704, 0.9836], ["O", 0.5227, 0.2617, 0.942], ["O", 0.4684, 0.7018, 0.7567], ["Zn", 0.6297, 0.6063, 0.7453], ["O", 0.4622, 0.8927, 0.8162], ["Zr", 0.0078, 0.2561, 0.7307], ["Zn", 0.4298, 0.0154, 0.5533], ["Zn", 0.843, 0.759, 0.7328], ["Zr", 0.0071, 0.7222, 0.6308], ["O", 0.2489, 0.609, 0.7717], ["O", 0.6994, 0.2809, 0.8057], ["Zn", 0.7951, 0.004, 0.729], ["Zr", 0.6602, 0.9425, 0.6286], ["O", 0.6112, 0.2481, 0.7055], ["O", 0.3669, 0.6973, 0.6469], ["O", 0.665, 0.0493, 0.7771], ["O", 0.9909, 0.0361, 0.8828], ["O", 0.0047, 0.192, 0.9559], ["O", 0.6201, 0.3185, 0.6271], ["O", 0.2831, 0.4722, 0.9526], ["Zn", 0.0631, 0.2282, 0.5238], ["Zr", 0.0891, 0.9569, 0.8216], ["O", 0.9177, 0.9032, 0.6986], ["Zr", 0.2435, 0.144, 0.6176], ["O", 0.2512, 0.3957, 0.8205], ["O", 0.9118, 0.3656, 0.6803], ["O", 0.0649, 0.4339, 0.7423]]}, "definitions": "The barrier for holes is the channel's valence edge less the insulator's, and that for electrons is the insulator's conduction edge less the channel's. By our own rule, the glass's valence edge passes over one filled level for every 20 anions, which in oxides usually puts it 0.2 to 0.7 eV under the highest, and with nitrogen can put it further. Its conduction edge passes over up to as many empty levels that are spread over fewer than ten atoms.", "run_times": ["r²SCAN and HSE06 on the channel's crystal in our DFT code (8 atoms): 26 s on 16 vCPUs (Intel Xeon).", "melt, quench and vibrations of the glass with PET-MAD, 6 runs (109 atoms): 2,096 to 2,521 s each on 4 vCPUs (AMD EPYC).", "r²SCAN relaxation of the glass in our DFT code, 6 runs (109 atoms): 171 to 1,187 s each on 16 vCPUs (AMD EPYC, Intel Xeon).", "levels of the glass in our DFT code, once with HSE06 and twice with dielectric-dependent PBE0, 6 runs (109 atoms): 314 to 492 s each on 16 vCPUs (AMD EPYC, Intel Xeon).", "melt and quench of the insulator on the channel with PET-MAD, 10 runs (221 atoms): 831 to 1,867 s each on 16 vCPUs (AMD EPYC, Intel Xeon).", "r²SCAN relaxation of the stack in our DFT code, 10 runs (221 atoms): 110 to 210 s each on 16 vCPUs (AMD EPYC, Intel Xeon)."]}